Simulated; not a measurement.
{"formula": "As2Se2Cl", "space_group": "P-1", "property": "refractive index and optical absorption", "method": {"name": "r²SCAN+rVV10 by independent particles, moved to HSE06's gap, without excitons, local fields, phonons or spin–orbit coupling", "program": "dft", "known_error": "In our tests on 54 crystals with direct gaps over 1.2 eV, it missed the refractive index measured below the gap by 3% on average, while Abbe numbers were about a quarter too high, and absorption near the edge was often only half the measured."}, "notes": ["Local fields would lower the index and the absorption most for light polarised perpendicular to its chains.", "The onsets share the error of HSE06's gap. In our tests on 150 semiconductors to which it gave 1 to 4 eV, HSE06 missed the measured gap by 0.3 eV on average, and was up to about 1 eV too narrow in ionic ones.", "Coordinates of k are in the reciprocal axes of the conventional cell.", "The remaining notes are on the crystal's structure and ground state.", "The gap in r²SCAN+rVV10 is typically 20 to 30% too narrow, by our tests."], "structure": {"cell": {"a": 5.543, "b": 6.893, "c": 7.946, "alpha": 79.08, "beta": 78.55, "gamma": 84.08}, "sites": [["As", "2i", 0.0483, 0.1728, 0.4229], ["As", "2i", 0.204, 0.3132, 0.9302], ["Se", "2i", 0.1644, 0.0307, 0.1665], ["Se", "2i", 0.2207, 0.5692, 0.0947], ["Cl", "2i", 0.3473, 0.7275, 0.5801]], "relaxed_in": "r²SCAN+rVV10", "starting_structure": "a calculated one from the Alexandria database"}, "values": {"refractive_index_at_long_wavelengths": 2.63, "electronic_permittivity": 6.94, "refractive_index_at_589_nm": 3.02, "refractive_index_at_589_nm_by_polarisation": {"at 11° from c": 2.79, "at 27° from a": 3.02, "at 36° from b": 3.23}, "birefringence_at_long_wavelengths": 0.252, "birefringence_at_589_nm": 0.442, "abbe_number": null, "onset_of_direct_absorption_at_1_per_μm_eV": 2.3, "onset_above_band_gap_eV": 0.12, "onset_of_direct_absorption_at_10_per_μm_eV": 2.61, "direct_absorption_at_589_nm_per_μm": 0, "efficiency_of_an_ideal_solar_cell_0.5_μm_thick_by_direct_absorption_percent": 15.6}, "ground_state": {"method": "r²SCAN+rVV10", "program": "dft", "energy_above_hull_meV_per_atom": 63, "magnetic_order": "none"}, "notes_on_the_results": {"notes": ["Every transition is moved up by 0.52 eV, which makes the least direct gap 2.26 eV, as in HSE06. The band gap in HSE06 is 2.18 eV, and without phonons nothing is absorbed between the two.", "The transition across r²SCAN+rVV10's least direct gap, at the zone-boundary point k = (0.5, 0, 0), is weak: its Kane energy 2|p|²/m is 0.32 eV, as a mean over polarisations. The first transition at that point whose mean Kane energy is 1 eV or more lies 0.63 eV higher.", "Some polarisation reaches 1 per μm at 2.27 eV, and at 2.52 eV all of them do, a spread of 0.25 eV. The first polarisation lies at 26° from a and the last at 9° from b, 78° apart.", "Up to 9 eV, the mean ε₂, smoothed by 0.1 eV, has peaks of 8.8 at 4.5 eV and 7.1 at 6.2 eV.", "The mean index rises by 0.5672 from 656 to 486 nm, for an Abbe number of 3.6, which doesn't count, since the crystal absorbs at or near those wavelengths.", "Sunlight (AM1.5G) offers 11.0 mA/cm² above the band gap of 2.18 eV, of which a film 500 nm thick on a mirror, with no reflection at its front, absorbs 9.0 by direct transitions. With only the radiative loss of a perfect absorber with that gap, a film's efficiency would be 15.6%."]}, "run_times": {"this_property": ["HSE06 single point with band energies (10 atoms, 36 k-points, bands at 10 k-points): 13 s on 16 vCPUs (AMD EPYC).", "r²SCAN+rVV10 single point with independent-particle optics (10 atoms, 60 k-points, 121 bands, k·p interpolation between the k-points): 69 s on 4 vCPUs (Intel Xeon).", "r²SCAN+rVV10 single point with independent-particle optics (10 atoms, 60 k-points, 1 k-point for the optics, 20 empty bands): 41 s on 4 vCPUs (Intel Xeon).", "Together these used 11 vCPU-minutes."]}}